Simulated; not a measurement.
{"formula": "K2S2O7", "space_group": "C2/c", "property": "elastic stiffness", "method": {"name": "r²SCAN, from the stresses under strains of about 1% with the atoms relaxed, at 0 K", "program": "dft", "known_error": "In our tests of r²SCAN on semiconductors and insulators without moments, the bulk modulus was typically 6% from the measured one (167 crystals), and the shear modulus 4%, mostly too high (57)."}, "notes": ["The constants are the independent ones, in Voigt's notation, with x along a and y in the plane of a and b.", "The first three moduli are a polycrystal's, as Hill's means of Reuss's and Voigt's bounds, and they give the sound speeds and the Debye temperature. The hydrostatic bulk modulus is a single crystal's, in the limit of zero pressure. The minimum conductivity is Cahill's estimate of what vibrations alone would carry in the same solid fully disordered, at high temperature, and isn't the crystal's.", "An elastically stable crystal can still have unstable vibrations.", "The remaining notes are on the crystal's structure and ground state.", "The gap in r²SCAN is typically 20 to 30% too narrow, by our tests."], "values": {"bulk_modulus_GPa": 26.8, "shear_modulus_GPa": 12.6, "young_modulus_GPa": 32.7, "poisson_ratio": 0.3, "elastically_stable": true, "elastic_constants_GPa": {"C11": 51.5, "C12": 15.3, "C13": 13.0, "C22": 55.6, "C23": 16.0, "C33": 57.5, "C44": 11.7, "C55": 11.4, "C66": 8.9, "C15": -8.4, "C25": -6.7, "C35": -0.1, "C46": -4.8}, "density_g_per_cm3": 2.58, "hydrostatic_bulk_modulus_GPa": 25.5, "bulk_modulus_bounds_GPa": [25.5, 28.1], "shear_modulus_bounds_GPa": [10.8, 14.4], "universal_anisotropy_index": 1.8, "bulk_over_shear_modulus": 2.12, "young_moduli_along_x_y_z_GPa": [41.4, 46.2, 50.4], "linear_compressibilities_along_x_y_z_per_TPa": [16.2, 13.0, 10.2], "longitudinal_sound_speed_km_per_s": 4.11, "transverse_sound_speed_km_per_s": 2.21, "mean_sound_speed_km_per_s": 2.47, "debye_temperature_K": 299, "minimum_lattice_thermal_conductivity_W_per_m_K": 0.78}, "measured": ["Measured: density 2.512 g/cm³ (298 K)."], "structure": {"cell": {"a": 12.314, "b": 7.306, "c": 7.285, "beta": 93.42}, "sites": [["K", "8f", 0.147, 0.148, 0.3564], ["S", "8f", 0.1026, 0.3189, 0.8604], ["O", "4e", 0, 0.5757, 0.25], ["O", "8f", 0.057, 0.2113, 0.0046], ["O", "8f", 0.1523, 0.2054, 0.7246], ["O", "8f", 0.1682, 0.473, 0.9229]], "relaxed_in": "r²SCAN", "starting_structure": "a measured one from the Crystallography Open Database"}, "ground_state": {"method": "r²SCAN", "program": "dft", "energy_above_hull_meV_per_atom": 0, "magnetic_order": "none"}, "run_times": {"this_property": ["r²SCAN relaxation in a fixed cell for the elastic constants, 5 runs (22 atoms, 60 k-points): from 31 s (6 steps) to 5.0 min (7 steps) on 4 vCPUs, summing to 8.1 min.", "r²SCAN relaxation in a fixed cell for the elastic constants, 4 runs (22 atoms, 60 k-points): from 10 s (6 steps) to 37 s (8 steps) on 16 vCPUs, summing to 79 s.", "Together these used 53 vCPU-minutes."]}}